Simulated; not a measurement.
{"title": "Cl* + H* → HCl(g), at the two atoms of the upper terrace's last dimer (Si–Cl and Si–H) on Si(001)-2×1 with rebonded SB steps", "sort": "recombinative desorption", "process": "epitaxy on Si from the vapour, or its doping, pretreatment or contamination", "equation": "Cl* + H* → HCl(g)", "surface": "Si(001)-2×1 with rebonded SB steps: a strip of the top layer, three dimers long, that repeats every eight surface spacings. The steps cross its dimer rows, and the lower terrace's first atoms are bonded to their edges. It is clean but for the reacting site. The site is the two atoms of the upper terrace's last dimer (Si and Si), of which the first bears Cl and the second H. In the equation, * marks a group on the surface.", "series": [{"series": "recombinative desorption, as the site changes (reaction: Cl* + H* → HCl(g); crystal: Si; face: (001)-2×1 with rebonded SB steps; cover of the other sites: none)", "what_changes": "the site", "here": "at the two atoms of the upper terrace's last dimer (Si–Cl and Si–H)"}, {"series": "recombinative desorption, as the reaction changes (crystal: Si; face: (001)-2×1 with rebonded SB steps; cover of the other sites: none; site: the two atoms of the upper terrace's last dimer)", "what_changes": "the reaction", "here": "Cl* + H* → HCl(g), at the two atoms of the upper terrace's last dimer (Si–Cl and Si–H)"}, {"series": "recombinative desorption, as the cover of the other sites changes (reaction: Cl* + H* → HCl(g); crystal: Si; face: (001)-2×1 with rebonded SB steps; at the two atoms of the upper terrace's last dimer (Si–Cl and Si–H))", "what_changes": "the cover of the other sites", "here": "none"}, {"series": "recombinative desorption, as the site's atoms change (reaction: Cl* + H* → HCl(g); crystal: Si; face: (001)-2×1 with rebonded SB steps; cover of the other sites: none; site: the two atoms of the upper terrace's last dimer)", "what_changes": "the site's atoms", "here": "at the two atoms of the upper terrace's last dimer (Si–Cl and Si–H)"}], "method": {"slab": "The slab has 7 atomic layers, and was built at the bulk's r²SCAN+rVV10 lattice constants. Its lowest two layers are held, as is the underside's ending of H. The top's reconstruction and cover were chosen, and weren't tested against others. For this record DFT relaxed all but the 128 held atoms of the slab's 270 (Si₂₀₄H₆₅Cl), in a periodic cell of 15.37 by 30.75 Å at 90° (4.73 nm²) that is 25 Å high.", "dft": "Plane-wave PAW DFT in our DFT code, with a cutoff of 510 eV (around which the plane waves fade out), the single k-point (0.25, 0.25), Gaussian smearing of 0.02 eV and a dipole correction. Each gas is one molecule in a box, at the same cutoff. Structures were converged on r²SCAN+rVV10's own forces, to 0.03 eV/Å unless a doubt says otherwise, by our optimiser, in which a learned potential only chooses the next point. Each energy is then a single point with a search for lower electronic states, magnetic ones included. The values in HSE06-D3(BJ), rev-vdW-DF2 and RPBE are such single points on r²SCAN+rVV10's structures, and not those methods' own minima or saddles. RPBE has no dispersion term, so can put a state that dispersion binds, as it does a large adsorbed molecule, far too high.", "search": "Paths were searched with the potential PET-MAD (PET-MAD-S 1.6, learned from r²SCAN without spin), with D3(BJ) added. From 3 choices of reacting atoms it relaxed 96 poses with the bonds half made, tried to climb from 5 of them to saddles, and drove the bonds from 10 other starts, and found 6 paths, repeats included. 2 of the lowest paths were then tried in DFT. The record gives one that runs downhill from the gas if there is one, and otherwise the lowest, preferring those without side reactions. A lower path, or another reaction altogether, may exist.", "zero_point_terms": "They are harmonic, from the vibrations of 8 atoms at and around the reacting bonds, with all the others held. Each is for r²SCAN+rVV10's own states, and needn't suit a method whose value is between others.", "warnings": "The optimiser's points go through the program's interface for dynamics, which can warn of a trajectory's energy whenever the search jumps to an unrelated structure. A real change of electronic state at a given structure shows against its single point, and is then listed as a doubt."}, "known_errors": ["This sort of step missed our check against measurements. Against 6 measured barriers to the desorption of H₂ from Si, Ge and diamond, and of HCl and HBr from Ge, with zero-point terms added and the lowest of our mechanisms for each, r²SCAN+rVV10 was off by 0.33 eV on average (15% of their mean size), and too high in 4. On the same structures the error was 0.34 eV (15%) in HSE06-D3(BJ), 0.43 eV (19%) in rev-vdW-DF2, 0.49 eV (21%) in RPBE. Of 8 differences over 0.3 eV between those cases, r²SCAN+rVV10 had the right sign in 8, and was off by 0.63 eV (39%) on average. Most of the references rest on desorption peaks with an assumed prefactor, and are uncertain by about 15%. The largest misses, on diamond, are each for one mechanism. ", "In 94 random steps of this kind, a second search with two to four times the tries found a path more than 0.1 eV lower, or one with no barrier, in 6, where barriers averaged 1.0 eV. Six slower ones hadn't ended, and neither search can find a mechanism that wasn't among its routes.", "On our structures, mostly of non-metals, VASP's single points repeated 133 of r²SCAN+rVV10's barriers to 0.008 eV on average (1% of their mean size), and 159 reaction energies to 0.012 eV (1%). A finer k-mesh moved such values by under 0.01 eV on average (under 1%), and by 0.17 eV at most.", "Energies are electronic ones, extrapolated to no smearing, with no zero-point, thermal or entropy terms and no spin–orbit coupling. They hold for this slab and coverage, and the slab's size wasn't varied for this case."], "doubts": ["Some of these results are doubtful; see the notes after them."], "reacting_bonds": {"site_and_mechanism": "the two groups join and leave", "bonds_to_form": ["Cl270–H269"], "bonds_to_break": ["Si4–H269"], "bonds_free_to_break_or_stay": ["Si3–Cl270"]}, "outcome": "No saddle was found. The path rose to a shallow minimum 2.72 eV above its start. So as far as it was followed, the step needs only the rise to the products apart. The rest of the way to the gas wasn't calculated.", "values": [{"quantity": "rise with no saddle", "definition": "The energy of the products apart less that of the surface before the step. r²SCAN+rVV10 found no saddle on the way. The other methods didn't test for one.", "eV": {"r²SCAN+rVV10": 2.8, "HSE06-D3(BJ)": 2.78, "rev-vdW-DF2": 2.56, "RPBE": 2.28}, "agreement": "The slab's 3 methods with dispersion span 0.24 eV, or 9% of r²SCAN+rVV10's value.", "zero_point_term_to_add_eV": {"r²SCAN+rVV10": -0.08}}, {"quantity": "largest rise", "definition": "Each method's own largest rise from one state to a later one, between the reactants and the products, among the states that it calculated. In r²SCAN+rVV10 it's from the surface before the step to the products apart.", "eV": {"r²SCAN+rVV10": 2.8, "HSE06-D3(BJ)": 2.78, "rev-vdW-DF2": 2.56, "RPBE": 2.34}, "agreement": "The slab's 3 methods with dispersion span 0.24 eV, or 9% of r²SCAN+rVV10's value.", "zero_point_term_to_add_eV": {"r²SCAN+rVV10": -0.08}}, {"quantity": "reaction energy", "definition": "The energy of the products apart less that of the surface before the step. It's negative where the step releases energy. The surface after is the lowest of 3 relaxed forms.", "eV": {"r²SCAN+rVV10": 2.8, "HSE06-D3(BJ)": 2.78, "rev-vdW-DF2": 2.56, "RPBE": 2.28}, "agreement": "The slab's 3 methods with dispersion agree on the sign, and span 0.24 eV, or 9% of r²SCAN+rVV10's value. RPBE, without dispersion, has the same sign as r²SCAN+rVV10.", "zero_point_term_to_add_eV": {"r²SCAN+rVV10": -0.08}}, {"quantity": "reaction energy before anything leaves", "definition": "The energy of the path's end less that of the surface before the step.", "eV": {"r²SCAN+rVV10": 2.72, "HSE06-D3(BJ)": 2.66, "rev-vdW-DF2": 2.48, "RPBE": 2.34}, "agreement": "The slab's 3 methods with dispersion agree on the sign, and span 0.24 eV, or 9% of r²SCAN+rVV10's value. RPBE, without dispersion, has the same sign as r²SCAN+rVV10.", "zero_point_term_to_add_eV": {"r²SCAN+rVV10": -0.06}}, {"quantity": "desorption energy of what leaves", "definition": "The energy of the products apart less that of the path's end. It includes the surface's relaxation afterwards, and no barrier to it was searched for.", "eV": {"r²SCAN+rVV10": 0.08, "HSE06-D3(BJ)": 0.12, "rev-vdW-DF2": 0.07, "RPBE": -0.06}, "agreement": "The slab's 3 methods with dispersion agree on the sign, and span 0.05 eV. RPBE, without dispersion, has the opposite sign to r²SCAN+rVV10.", "zero_point_term_to_add_eV": {"r²SCAN+rVV10": -0.02}}], "notes": ["HSE06-D3(BJ)'s values are less sure, since the program warned of the surface before the step, the path's end and the surface after the step (dispersion reference change).", "In HSE06-D3(BJ) the atoms' moments differ much from r²SCAN+rVV10's in the path's end.", "In rev-vdW-DF2 the atoms' moments differ much from r²SCAN+rVV10's in the path's end.", "In RPBE the atoms' moments differ much from r²SCAN+rVV10's in the path's end."], "states": {"about": "All of these are r²SCAN+rVV10's, unless a key names another method. An atom's number is its place in the cell, and a bonded neighbour is any atom within about 1.3 times the sum of the covalent radii, which at a saddle can be a mere contact. Energies count from the surface before the step, with any arriving gas far away. Stiff vibrations are the harmonic ones above 1300 cm⁻¹, of the atoms around the reacting bonds alone. Bader's charges are left out where their basins were doubtful, and on a slab with covalent bonds between like atoms, where their signs can mislead. Löwdin's are on another scale, and are too positive by the electrons that their orbitals miss, as their mean shows. Atoms' moments are Hirshfeld's. A slab's gap and edges are those of the whole thin slab at its k-points, surface states and underside included, so they aren't the material's own. Those points omit Γ, so they can overstate even the slab's gap, and serve only to compare states. Where a molecule has no bound empty level, its LUMO is a state of its box. The dipole is the whole cell's, and is positive where its positive end is on top.", "in_order": [{"state": "the surface before the step", "is": "a minimum", "energy_eV": 0.0, "lengths_Å": {"Cl270–H269": 3.64, "Si4–H269": 1.49, "Si3–Cl270": 2.08}, "stiff_vibrations_per_cm": [2165], "bonded_neighbours_Å": {"Si3": "Cl270 2.08, Si4 2.42, Si27 2.43, Si31 2.46", "Si4": "H269 1.49, Si28 2.41, Si3 2.42, Si32 2.44", "H269": "Si4 1.49", "Cl270": "Si3 2.08"}, "loewdin_charges_e": {"Si3": 0.39, "Si4": 0.16, "H269": -0.03, "Cl270": -0.23, "mean of all atoms": 0.04}, "gap_eV": {"r²SCAN+rVV10": 0.39, "HSE06-D3(BJ)": 0.67}, "band_edges_from_the_vacuum_eV": {"r²SCAN+rVV10": {"highest_filled": -5.08, "lowest_empty": -4.68}, "HSE06-D3(BJ)": {"highest_filled": -5.18, "lowest_empty": -4.51}}, "dipole_e_Å": -0.45}, {"state": "the path's start", "is": "a minimum", "energy_eV": 0.0, "lengths_Å": {"Cl270–H269": 3.64, "Si4–H269": 1.49, "Si3–Cl270": 2.08}}, {"state": "the path's end", "is": "a minimum", "energy_eV": 2.72, "lengths_Å": {"Cl270–H269": 1.31, "Si4–H269": 2.43, "Si3–Cl270": 4.33}, "stiff_vibrations_per_cm": [2447], "bonded_neighbours_Å": {"Si3": "Si4 2.29, Si27 2.37, Si31 2.43", "Si4": "Si3 2.29, Si32 2.42, Si28 2.43", "H269": "Cl270 1.31", "Cl270": "H269 1.31"}, "loewdin_charges_e": {"Si3": 0.18, "Si4": -0.09, "H269": 0.22, "Cl270": -0.23, "mean of all atoms": 0.04}, "moments_muB": {"cell": 0.0, "Si24": 0.23, "Si23": -0.22, "Si8": -0.15, "Si7": 0.14}, "gap_eV": {"r²SCAN+rVV10": 0.33, "HSE06-D3(BJ)": 0.64}, "dipole_e_Å": -0.76}, {"state": "the surface after the step", "is": "a minimum", "bonded_neighbours_Å": {"Si3": "Si4 2.31, Si27 2.35, Si31 2.43, Si59 2.86", "Si4": "Si3 2.31, Si28 2.44, Si32 2.46"}, "loewdin_charges_e": {"Si3": 0.18, "Si4": -0.09, "mean of all atoms": 0.04}, "gap_eV": {"r²SCAN+rVV10": 0.39, "HSE06-D3(BJ)": 0.66}, "band_edges_from_the_vacuum_eV": {"r²SCAN+rVV10": {"highest_filled": -5.05, "lowest_empty": -4.66}, "HSE06-D3(BJ)": {"highest_filled": -5.15, "lowest_empty": -4.49}}, "dipole_e_Å": -0.38, "other_bonds_since_the_reactants": "Si1–Si57, Si9–Si69 and Si11–Si71 formed, and Si2–Si57, Si10–Si69 and Si12–Si71 parted"}, {"state": "the leaving gas", "is": "a molecule of HCl", "lengths_Å": {"Cl270–H269": 1.28}, "stiff_vibrations_per_cm": [2971], "bonded_neighbours_Å": {"H269": "Cl270 1.28", "Cl270": "H269 1.28"}, "loewdin_charges_e": {"H269": 0.28, "Cl270": -0.19, "mean of all atoms": 0.05}, "homo_lumo_gap_eV": {"r²SCAN+rVV10": 7.77, "HSE06-D3(BJ)": 8.29}}]}, "structures": {"about": "Positions in Å of the reacting groups and the atoms that hold them, with the vacuum along +z. The slab is periodic in its plane, so two bonded atoms may be printed a cell apart. The minima and saddles are r²SCAN+rVV10's.", "the path's start": "Si3 8.41 15.01 14.91; Si4 10.83 14.97 14.91; Si27 7.74 13.13 13.53; Si28 11.45 13.05 13.59; Si31 7.79 17.13 13.80; Si32 11.42 17.07 13.82; H269 11.28 15.01 16.34; Cl270 7.68 15.02 16.85", "the path's end": "Si3 8.64 15.02 14.44; Si4 10.88 14.99 14.92; Si27 7.71 13.03 13.57; Si28 11.47 13.05 13.59; Si31 7.77 17.19 13.80; Si32 11.43 17.09 13.84; H269 10.33 15.00 17.29; Cl270 10.00 14.97 18.56"}, "notes_on_the_results": {"doubts": ["Each slab's structure was made without spin, and wasn't made again where a single point found a lower state, to keep the steps buckled. ", "By the surface after the step, Si1–Si57, Si9–Si69 and Si11–Si71 formed, and Si2–Si57, Si10–Si69 and Si12–Si71 parted too. The equation doesn't show that, and the energies include it.", "Another proposed path, which might be lower, came to nothing in DFT. The path has a hump, at which no saddle was found.", "The single point of the path's end has a force of 0.14 eV/Å, where the run that made its structure had 0.02. That run had no spin, and the single point has moments."]}, "run_times": ["relaxations with the learned potential PET-MAD and D3(BJ) (270 atoms): 144 s on 8 vCPUs (AMD EPYC).", "r²SCAN+rVV10 relaxation in our DFT code, with the learned potential PET-MAD choosing the steps, 6 runs (268 to 270 atoms): 263 to 2,400 s each on 16 vCPUs (AMD EPYC, Intel Xeon).", "a run of our DFT code that needed more memory, 12 runs (268 to 270 atoms): 181 to 913 s each on 16 vCPUs (AMD EPYC, Intel Xeon).", "r²SCAN+rVV10 single point in our DFT code, with a search for lower electronic states, 9 runs (268 to 270 atoms): 500 to 5,862 s each on 32 vCPUs (AMD EPYC, AMD EPYC 9755, Intel Xeon).", "search for the step's paths with the learned potential PET-MAD and D3(BJ) (270 atoms): 7,905 s on 16 vCPUs (AMD EPYC).", "r²SCAN+rVV10 search for saddles and their ends in our DFT code, with the learned potential PET-MAD choosing the steps (270 atoms): 7,321 s on 16 vCPUs (AMD EPYC).", "r²SCAN+rVV10 relaxation of a molecule in our DFT code, with the learned potential PET-MAD choosing the steps (2 atoms): 21 s on 8 vCPUs (Intel Xeon).", "r²SCAN+rVV10 single point of a molecule in our DFT code, with a search for lower electronic states (2 atoms): 35 s on 8 vCPUs (Intel Xeon).", "rev-vdW-DF2 single point of a molecule in our DFT code, with a search for lower electronic states (2 atoms): 10 s on 8 vCPUs (AMD EPYC).", "RPBE single point of a molecule in our DFT code, with a search for lower electronic states (2 atoms): 5 s on 8 vCPUs (AMD EPYC).", "HSE06-D3(BJ) single point of a molecule in our DFT code, with a search for lower electronic states (2 atoms): 42 s on 8 vCPUs (Intel Xeon).", "rev-vdW-DF2 single point in our DFT code, with a search for lower electronic states (270 atoms): 555 s on 32 vCPUs (AMD EPYC 9755).", "RPBE single point in our DFT code, with a search for lower electronic states (270 atoms): 525 s on 16 vCPUs (AMD EPYC).", "HSE06-D3(BJ) single point in our DFT code, with a search for lower electronic states (270 atoms): 70 s on one H100.", "rev-vdW-DF2 single points on 2 structures in our DFT code, with a search for lower electronic states (270 atoms): 937 s on 32 vCPUs (Intel Xeon).", "RPBE single points on 2 structures in our DFT code, with a search for lower electronic states (270 atoms): 1,164 s on 16 vCPUs (AMD EPYC).", "HSE06-D3(BJ) single points on 2 structures in our DFT code, with a search for lower electronic states (270 atoms): 212 s on one H100.", "r²SCAN+rVV10 force constants by finite differences in our DFT code, 3 runs (268 to 270 atoms): 1,707 to 3,849 s each on 16 vCPUs (AMD EPYC, Intel Xeon).", "r²SCAN+rVV10 force constants by finite differences in our DFT code (2 atoms): 21 s on 8 vCPUs (AMD EPYC)."]}